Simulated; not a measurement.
{"formula": "PuHfF7", "space_group": "P2_1", "property": "effective masses", "method": {"name": "r²SCAN without spin–orbit coupling or phonons, as the bare bands' conductivity masses, averaged over each edge's carriers at 300 K", "program": "The DFT code and BoltzTraP2 26.3.1"}, "notes": ["A carrier's mass is the harmonic mean over directions.", "The distance to the next band is the least at one k-point, among the states within 0.1 eV of the edge.", "A density-of-states mass is that of one band with both spins which would hold as many carriers.", "The moments are held in their order, which a real crystal may have lost at 300 K. Another order, even of nearly the same energy, can halve or double a heavy mass.", "Values are capped at 50 mₑ. A heavier mass is only rough, and the interpolation's noise can make it far too light.", "In reality an actinide's 5f bands are much changed by spin–orbit coupling and by correlation, which are left out, so the figures for any edge that is made of them are only a rough guide.", "The remaining notes are on the crystal's structure and ground state.", "A partly filled 5f shell has several states in r²SCAN, and a calculation can end in one that is up to 0.1 eV per atom above the lowest, with another gap and another ranking of the magnetic orders.", "r²SCAN puts the filled 5f levels of plutonium too high and the empty ones too low, so the real gap may be much wider than r²SCAN's, as it was by 1.5 to 2 eV in our tests of three dioxides.", "With spin–orbit coupling a gap in r²SCAN is usually too narrow, so it needn't be nearer the real one than the gap without.", "r²SCAN can choose the wrong magnetic order, or give one to a crystal that really has none."], "caution": "Some of these results are doubtful; see the notes after them.", "values": {"electron_mass_mₑ": "over 50", "electron_masses_by_direction_mₑ": {"along b": "over 50", "at 13° from a": "over 50", "at 13° from the normal to the ab plane": "over 50"}, "electron_density_of_states_mass_mₑ": 18, "effective_density_of_conduction_states_at_300_K_per_cm3": 2e+21, "conduction_bottom_at": "Γ", "distance_to_the_next_conduction_band_of_its_spin_eV": 0.0, "distance_to_the_conduction_bottom_of_the_other_spin_eV": 1.6, "hole_mass_mₑ": "over 50", "hole_masses_by_direction_mₑ": {"along b": "over 50", "at 6° from the normal to the bc plane": "over 50", "at 6° from c": "over 50"}, "hole_density_of_states_mass_mₑ": 30, "effective_density_of_valence_states_at_300_K_per_cm3": 4.1e+21, "valence_top_at": "Γ", "distance_to_the_next_valence_band_of_its_spin_eV": 0.0, "distance_to_the_valence_top_of_the_other_spin_eV": "over 3"}, "structure": {"cell": {"a": 6.228, "b": 5.832, "c": 8.475, "beta": 101.95}, "sites": [["Pu", "2a", 0.1654, 0, 0.1826], ["Hf", "2a", 0.3032, 0.9898, 0.7187], ["F", "2a", 0.0671, 0.3182, 0.0217], ["F", "2a", 0.0526, 0.2055, 0.7101], ["F", "2a", 0.1058, 0.7179, 0.7176], ["F", "2a", 0.2523, -0.0046, 0.4796], ["F", "2a", 0.3563, 0.9817, 0.9613], ["F", "2a", 0.4515, 0.2648, 0.2795], ["F", "2a", 0.4723, 0.7414, 0.2594]], "relaxed_in": "r²SCAN", "starting_structure": "a guess, made by putting other elements into another crystal's structure, and relaxing or resizing it with learned potentials"}, "ground_state": {"method": "r²SCAN", "program": "dft", "energy_above_hull_meV_per_atom": 43, "magnetic_order": "ferromagnetic", "kind_of_order_is_decided_in_this_method": false}, "notes_on_the_results": {"notes": ["Electrons, whose edge lies at Γ: 98 mₑ along b, 120 at 13° from a and 220 at 13° from the normal to the ab plane, with a harmonic mean of 130. Their density-of-states mass, that of one band with both spins which would hold as many carriers as all their valleys do, is 18.2 mₑ. At the edge's own wavevector, the next band of its spin lies 0.02 eV higher. Among the states within 0.1 eV of the edge, that vertical distance falls to zero. The other spin's edge lies about 1.60 eV higher.", "Holes, whose edge lies at Γ: 430 mₑ along b, 510 at 6° from the normal to the bc plane and 980 at 6° from c, with a harmonic mean of 560. Their density-of-states mass, that of one band with both spins which would hold as many carriers as all their valleys do, is 29.7 mₑ. At the edge's own wavevector, the next band of its spin lies 0.02 eV lower. Among the states within 0.1 eV of the edge, that vertical distance falls to zero. The other spin's edge lies about 4.71 eV lower.", "The gap of these bands, 1.03 eV, is well under HSE06's, 3.68, so their edges may be other states than the real ones, or have other shapes.", "The remaining notes are on the crystal's structure and ground state.", "The ground state's moments on plutonium are the spins alone, without the orbital moments that spin–orbit coupling brings. The real moments on plutonium, and their order, may be quite different, or they may vanish.", "The magnetic order is undecided, since the lowest states are too close to rank with confidence."], "on_the_method": {"known_error": "We have no test on magnets or on bands as narrow as its electrons' and holes', whose masses depend strongly on the functional, and whose real carriers often hop as small polarons."}}, "run_times": {"this_property": ["r²SCAN single point with band energies, 5 runs (18 atoms, 144 k-points, spin-polarised): from 91 s (bands at 24 k-points) to 12 min (bands at 320 k-points) on 16 vCPUs, summing to 28 min.", "BoltzTraP2, band interpolation and Boltzmann transport (18 atoms, 10 bands, 63 irreducible k-points): 3 s on 4 vCPUs (AMD EPYC).", "Together these used 7.5 vCPU-hours."]}}